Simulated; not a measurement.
{"formula": "Tm2Ti2O7", "space_group": "Fd-3m", "property": "orbital make-up of the electronic states", "method": {"name": "r²SCAN, with Löwdin's projections of the states", "program": "our DFT code", "known_error": "In our tests on 61 crystals, our DFT code and VASP agreed within 0.05 eV on a centre and 1 point on a share nine times in ten, but another choice of orbitals often changes a share by 10 to 60% of itself, and typically moves a centre by 0.1 eV, or by 0.3 for an early metal's d and 0.7 for a metal's p."}, "notes": ["Our DFT code projects the states on free atoms' orbitals, made orthogonal by Löwdin's method, and our own script averages over energy, so counts and shares are approximate.", "A shell's centre is the mean energy of the middle 80% of its filled states, over all its element's atoms, and its marks are the means around their 10% and 90% points. Its count includes its share of the bonds, so a formally empty shell has one too.", "What a shell has below the lowest energy that is counted, as in the 2s bands of N, O and F, is left out, so its count can be short.", "Energies are from the valence-band top, and states are counted down to −12 eV. A shell may have gaps between its marks, so its centre is a mean and needn't be a level. Weight in a distant band can pull a mark far out, and the centre too.", "The shares of the highest filled and the lowest empty state are means over any states that are degenerate with them. Those within 0.3 eV can differ, since a flatter band nearby can outweigh that state.", "The rest of the states lies in shells that aren't named, such as most elements' outer s, or in no orbital, as between the atoms. Most metals' empty p shells aren't projected on, so their neighbours' counts and shares take in part of that weight.", "The d shell of Tm is wide enough to take in part of the neighbours' states, so its weight in the filled states can be too high.", "The remaining notes are on the crystal's structure and ground state.", "A real form can lie above another if it is made at high pressure or temperature. DFT can also misrank two forms, as r²SCAN puts rutile above anatase, and hcp Co above bcc.", "Tm is calculated as trivalent, with its 4f electrons held in the core, so their moment and levels are left out. Its PAW file is pslibrary's, regenerated with an added f projector that was set by agreement with VASP.", "Tm's empty 4f level may really lie below the conduction band, and narrow the gap.", "The gap in r²SCAN is usually too narrow, unless a real 4f level lies inside it."], "structure": {"origin_choice": 2, "cell": {"a": 9.996}, "sites": [["Tm", "16c", 0, 0, 0], ["Ti", "16d", 0.5, 0.5, 0.5], ["O", "8a", 0.125, 0.125, 0.125], ["O", "48f", 0.4176, 0.125, 0.125]], "relaxed_in": "r²SCAN", "starting_structure": "a calculated one from the Materials Project"}, "values": {"filled_shells": {"Tm 5d": {"electrons_per_atom": 1.1, "centre_eV": -3.08, "lower_mark_eV": -4.3, "upper_mark_eV": -1.2}, "Ti 3d": {"electrons_per_atom": 1.9, "centre_eV": -3.31, "lower_mark_eV": -4.4, "upper_mark_eV": -1.4}, "O 2p": {"electrons_per_atom": 4.9, "centre_eV": -2.34, "lower_mark_eV": -4.2, "upper_mark_eV": -0.6}}, "shares_within_0.3_eV_of_the_valence_band_top_percent": {"O 2p": 96, "Ti 3d": 1, "Tm 5d": 1, "the rest": 2}, "shares_within_0.3_eV_of_the_conduction_band_bottom_percent": {"Ti 3d": 86, "O 2p": 9, "Tm 5d": 1, "the rest": 3}, "shares_of_the_highest_filled_state_percent": {"O 2p": 97, "Tm 5d": 1, "the rest": 1}, "shares_of_the_lowest_empty_state_percent": {"Ti 3d": 72, "O 2p": 15, "the rest": 13}}, "ground_state": {"method": "r²SCAN", "program": "our DFT code", "energy_above_hull_meV_per_atom": 16, "magnetic_order_without_4f_moments": "none"}, "notes_on_the_results": {"notes": ["The remaining notes are on the crystal's structure and ground state.", "The crystal lies 16 meV per atom above another structure of this formula, one from the Materials Project in space group P2_1."]}, "run_times": {"this_property": ["Our DFT code, r²SCAN single point with density of states (22 atoms, 5×5×5 k-mesh, 10×10×10 k-mesh for the density of states): 18 s on 16 vCPUs (Intel Xeon)."]}}